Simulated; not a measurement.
{"material": "amorphous B₈₀C₂₀ at 1.972 g/cm³", "family": "covalent amorphous films", "design": {"base": "B", "second": "C", "second_percent": 20, "third": null, "third_percent": 0, "fourth": null, "fourth_percent": 0, "packing": 75}, "nominal_atomic_percent": {"B": 80.0, "C": 20.0}, "method": "One cell of this glass, which learned potentials quenched from the melt and DFT then relaxed. One cell's values scatter about the glass's. Springs hindered gas molecules from forming while it was hot, and where there is Si they also hinder any O from bonding to C or H. The density is an input. So fast a quench leaves far more dangling bonds than a real film has, and the composition may really crystallise or unmix. VASP then calculated the cells in r²SCAN+rVV10 at one k-point, without spin. A cell counts as relaxed if no force is over 0.15 eV/Å. A learned potential proposes how the ions follow a strain or a field, and directions in which it slides are pinned. That can leave one cell's modulus a fifth too high. The moduli are Voigt's averages, an upper bound. Neighbours are counted within 0.4 Å of the sum of their covalent radii but not across four-membered rings, and their means are over the atoms other than hydrogen. The mean bond length averages each kind of bond's median, and leaves out bonds to hydrogen. The formation energy is from the elements' crystals and molecules, whose runs had their own cutoff and k-meshes, with no correction. The electrons' responses are plain r²SCAN's. The spectrum is of independent electrons on a finer mesh, with the empty bands raised by HSE06's shift. The index is at 633 nm, from ε∞ in a finite field, with that spectrum's dispersion. A defect's absorption can pull a cell's index below √ε∞.", "check_against_measurements": {"summary": "Against measurements on deposited films, at their measured densities, this method's mean error, and its root-mean-square error in a change, were: Young's modulus 15% high and 31% (9 cases, and 4 with no value); index 31% high and 76% (10 cases, and 7 with no value); dielectric constant κ 4% low and 23% (13 cases, and 1 with no value). Over amorphous materials of all sorts, they were 1% high and 2% for 50 bond lengths, and 1% high and 13% for 53 coordination numbers. The index did no better than predicting no change. No formation energy or thermal conductivity was compared.", "properties": {"Young's modulus": {"bar": "missed, with an error in a change of 31%, against a bar of 22% and 143% for predicting no change", "least_change_taken_as_resolved": "37%"}, "dielectric constant κ": {"bar": "missed, with an error in a change of 23%, against a bar of 15% and 40% for predicting no change", "least_change_taken_as_resolved": "27%"}, "mean bond length": {"bar": "missed, with an error in a change of 2.7% among films, against a bar of 2% and 22% for predicting no change", "least_change_taken_as_resolved": "4%"}, "mean coordination number": {"bar": "missed, with an error in a change of 13% (15% among films), against a bar of 10% and 69% for predicting no change", "least_change_taken_as_resolved": "17%"}}, "failed": {"refractive index": "an error in a change of 76%, against a bar of 3.5% and 18% for predicting no change"}}, "atoms_in_the_cell": {"B": 80, "C": 20}, "density_g_per_cm3": 1.972, "youngs_modulus_gpa": 235.908, "mean_coordination": 4.9, "mean_bond_length_angstrom": 1.73, "formation_energy_ev_per_atom": 0.331, "pressure_gpa": -5.808, "bulk_modulus_gpa": 131.384, "shear_modulus_gpa": 98.234, "hse06_gap_between_levels_at_gamma_ev": 0.516, "failures": ["It gave no response to a field. Its gap in r²SCAN is under 0.25 eV, which is too narrow for a finite field."], "structure_from_the_learned_potential": {"cubic_cell_side_angstrom": 9.763, "positions_angstrom": {"B": [[0.171, 4.827, 3.272], [1.839, 3.875, 8.185], [7.992, 6.494, 6.896], [3.133, 6.707, 7.109], [2.625, 7.835, 4.867], [3.121, 5.095, 1.581], [4.948, 0.868, 2.428], [1.852, 0.551, 5.666], [5.89, 7.997, 0.719], [2.154, 7.761, 1.196], [5.159, 3.338, 6.722], [7.116, 4.194, 3.171], [0.215, 3.014, 8.72], [9.631, 2.83, 3.646], [1.502, 2.663, 4.265], [7.399, 8.109, 7.49], [2.194, 5.532, 8.106], [2.934, 5.24, 4.473], [1.509, 5.028, 0.887], [0.801, 2.912, 6.953], [9.285, 8.324, 4.801], [2.752, 9.237, 8.555], [1.519, 4.446, 4.425], [0.967, 8.412, 8.169], [1.522, 3.366, 0.047], [4.397, 4.18, 0.349], [4.259, 2.425, 0.38], [0.399, 0.388, 0.701], [6.697, 0.874, 1.672], [6.587, 3.894, 5.88], [5.679, 8.173, 8.458], [2.942, 2.605, 8.994], [8.458, 7.96, 6.089], [1.049, 6.77, 7.567], [0.651, 8.401, 0.462], [3.72, 3.415, 1.694], [4.586, 5.525, 5.204], [5.552, 4.54, 7.901], [6.558, 2.236, 3.751], [0.218, 0.537, 2.412], [0.789, 6.51, 0.497], [0.408, 3.489, 5.406], [7.385, 6.926, 0.453], [4.49, 3.365, 3.187], [7.645, 9.427, 8.578], [1.906, 0.239, 3.157], [7.937, 3.646, 0.823], [0.523, 7.5, 2.09], [3.786, 1.841, 4.835], [6.867, 5.155, 7.044], [1.976, 3.66, 1.722], [0.062, 1.509, 7.739], [9.214, 8.923, 1.615], [8.347, 7.738, 8.957], [7.714, 2.479, 8.225], [1.906, 0.819, 1.52], [0.541, 8.159, 6.474], [5.428, 1.179, 0.694], [2.107, 9.306, 0.358], [4.906, 9.195, 1.561], [3.099, 6.898, 3.637], [2.543, 6.256, 0.32], [3.947, 7.961, 8.121], [2.393, 8.271, 7.246], [2.036, 8.142, 2.99], [6.975, 6.761, 8.405], [2.551, 1.042, 8.082], [9.375, 1.48, 9.433], [7.688, 8.682, 0.629], [2.622, 2.569, 7.211], [0.294, 8.754, 3.328], [0.02, 5.179, 5.039], [3.028, 9.242, 1.873], [2.576, 2.24, 0.932], [8.736, 4.005, 4.468], [3.667, 6.165, 8.677], [5.74, 6.565, 9.544], [6.219, 9.549, 0.039], [8.241, 5.832, 1.43], [9.6, 6.482, 6.18]], "C": [[1.201, 3.573, 3.043], [8.37, 1.017, 8.153], [2.286, 1.276, 4.374], [1.948, 8.773, 5.805], [4.971, 1.901, 3.633], [4.918, 5.238, 9.155], [5.427, 4.903, 6.306], [3.427, 6.559, 5.432], [3.652, 5.708, 2.95], [7.453, 4.537, 1.819], [0.158, 7.361, 9.033], [7.173, 3.544, 4.499], [4.427, 4.816, 3.825], [7.571, 1.467, 2.788], [1.45, 1.359, 6.962], [0.013, 5.926, 1.934], [3.913, 2.504, 6.26], [8.946, 1.612, 2.939], [6.72, 3.427, 7.419], [8.55, 3.001, 9.456]]}}, "structure_relaxed_by_dft": {"cubic_cell_side_angstrom": 9.763, "positions_angstrom": {"B": [[0.127, 4.848, 3.223], [1.872, 3.853, 8.21], [8.047, 6.506, 6.969], [3.165, 6.764, 7.045], [2.583, 7.846, 4.837], [3.173, 5.067, 1.569], [5.038, 0.931, 2.438], [1.825, 0.565, 5.663], [5.919, 8.083, 0.889], [2.134, 7.709, 1.259], [5.177, 3.334, 6.701], [7.072, 4.157, 3.156], [0.269, 3.005, 8.682], [9.571, 2.873, 3.529], [1.469, 2.683, 4.257], [7.358, 8.135, 7.432], [2.103, 5.564, 8.051], [2.938, 5.252, 4.441], [1.681, 4.956, 0.724], [0.876, 2.949, 6.967], [9.23, 8.389, 4.78], [2.752, 9.178, 8.63], [1.515, 4.471, 4.386], [0.975, 8.283, 8.099], [1.62, 3.249, 0.03], [4.429, 4.266, 0.425], [4.322, 2.465, 0.368], [0.439, 0.374, 0.695], [6.706, 0.553, 1.796], [6.63, 3.934, 5.889], [5.716, 7.968, 7.952], [3.016, 2.521, 9.001], [8.454, 7.968, 6.073], [0.744, 6.549, 7.606], [0.652, 8.347, 0.483], [3.774, 3.394, 1.718], [4.587, 5.529, 5.209], [5.555, 4.598, 7.927], [6.582, 2.223, 3.781], [0.226, 0.547, 2.405], [0.683, 6.418, 0.59], [0.486, 3.494, 5.426], [7.25, 7.011, 0.495], [4.516, 3.384, 3.217], [7.617, 9.479, 8.567], [1.916, 0.246, 3.184], [7.96, 3.719, 0.791], [0.454, 7.489, 2.136], [3.801, 1.859, 4.838], [6.895, 5.154, 7.083], [1.997, 3.656, 1.713], [0.074, 1.504, 7.738], [9.229, 8.932, 1.606], [8.302, 7.767, 8.971], [7.718, 2.509, 8.254], [1.94, 0.813, 1.538], [0.573, 8.095, 6.452], [5.458, 1.174, 0.704], [2.111, 9.258, 0.418], [4.893, 9.16, 1.662], [3.105, 6.872, 3.663], [2.544, 6.295, 0.356], [4.024, 7.926, 8.07], [2.499, 8.409, 7.212], [1.989, 8.128, 3.038], [6.944, 6.736, 8.358], [2.482, 0.98, 8.099], [9.439, 1.543, 9.451], [7.667, 8.74, 0.701], [2.717, 2.495, 7.219], [0.288, 8.787, 3.327], [0.019, 5.148, 5.01], [3.012, 9.203, 1.932], [2.661, 2.217, 0.969], [8.729, 3.977, 4.442], [3.615, 6.17, 8.641], [5.609, 6.733, 9.432], [6.379, 0.005, 0.069], [8.081, 5.906, 1.492], [9.54, 6.433, 6.13]], "C": [[1.171, 3.576, 2.999], [8.397, 1.051, 8.132], [2.294, 1.29, 4.379], [1.96, 8.794, 5.803], [5.008, 1.908, 3.675], [4.884, 5.29, 9.153], [5.414, 4.892, 6.333], [3.434, 6.574, 5.39], [3.668, 5.72, 2.938], [7.342, 4.525, 1.799], [0.098, 7.309, 9.06], [7.186, 3.562, 4.508], [4.472, 4.849, 3.828], [7.54, 1.395, 2.836], [1.452, 1.349, 6.965], [9.593, 5.988, 2.008], [3.946, 2.492, 6.244], [8.914, 1.603, 2.902], [6.686, 3.423, 7.457], [8.593, 3.07, 9.435]]}}, "run_times": ["melt and quenches on learned NEPs in LAMMPS, and an anneal on PET-MAD-S 1.6, 6 runs (100 atoms): 3,590 to 4,437 s each on 4 vCPUs (AMD EPYC).", "r²SCAN+rVV10 relaxation in VASP, 6 runs (100 atoms): 479 to 974 s each on 16 vCPUs (AMD EPYC, Intel Xeon).", "r²SCAN response to a field in VASP, with no result, 2 runs: 41 to 2,541 s each on 16 vCPUs (AMD EPYC).", "r²SCAN+rVV10 elastic constants in VASP, 4 runs (100 atoms): 710 to 1,193 s each on 16 vCPUs (AMD EPYC, Intel Xeon).", "HSE06 levels in VASP, 4 runs (100 atoms): 29 to 69 s each on 16 vCPUs (AMD EPYC, Intel Xeon).", "r²SCAN optical spectrum in VASP, 4 runs (100 atoms): 140 to 256 s each on 16 vCPUs (AMD EPYC, Intel Xeon).", "r²SCAN response to a field in VASP, 2 runs (100 atoms): 1,014 to 1,369 s each on 16 vCPUs (AMD EPYC).", "r²SCAN+rVV10 force constants in VASP, 2 runs (100 atoms): 345 to 526 s each on 16 vCPUs (AMD EPYC, Intel Xeon).", "r²SCAN+rVV10 elastic constants in VASP, with no result, 2 runs: 261 to 419 s each on 16 vCPUs (AMD EPYC, Intel Xeon)."]}